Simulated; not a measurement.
{"formula": "SrCaMn2O6", "space_group": "I-42m", "property": "dielectric response", "method": {"name": "r²SCAN+U (U = 1.7 eV on Mn) finite displacements for the vibrations and the Born charges, by forces and Berry phases, and PBEsol+U (U = 3.9 eV on Mn) perturbation theory for the electronic permittivity, at 0 K, in its magnetic order", "program": "dft", "known_error": "In our tests on magnetic insulators, nearly all with a U, PBEsol's electronic permittivity on its own structures was typically 17% above the measured one (17 crystals, whose mean errors ran from 5 to 40%), and in CrN, where it stood in as it does here, both permittivities were about 35% above those of one measured film."}, "notes": ["The indices and the reflectance, at normal incidence, hold well below the gap and above the vibrations, and the polarisability is by Clausius and Mossotti's relation. A single permittivity is a mean over directions, and the single index and the reflectance follow from the mean electronic permittivity. The principal indices are listed lowest first, and the birefringence is their spread.", "Tensors have x along a and y in the plane of a and b, and a Born tensor is that of the atom at its site's listed position, with a row for each direction of the field. An element's sites are numbered in the structure's order.", "The listed frequencies are harmonic, at Γ and transverse, with each degenerate set given once, and a negative one is imaginary. Stability away from Γ wasn't calculated.", "The remaining notes are on the crystal's structure and ground state.", "In our tests on oxides, the gap in r²SCAN with a U missed measured ones by 0.5 eV on average, and was about as often too wide as too narrow.", "r²SCAN+U can choose the wrong magnetic order, or give one to a crystal that really has none."], "caution": "Some of these results are doubtful; see the notes after them.", "structure": {"cell": {"a": 5.289, "c": 7.616}, "sites": [["Sr", "2a", 0, 0, 0], ["Ca", "2b", 0, 0, 0.5], ["Mn", "4d", 0, 0.5, 0.25], ["O", "4c", 0, 0.5, 0], ["O", "8i", 0.2106, 0.2106, 0.2585]], "relaxed_in": "r²SCAN+U (U = 1.7 eV on Mn)", "starting_structure": "a calculated one from the Materials Project"}, "values": {"static_permittivity": null, "electronic_permittivity": 10.2, "ionic_permittivity": null, "refractive_index": 3.19, "principal_refractive_indices": [3.159, 3.209, 3.209], "birefringence": 0.05, "reflectance_below_the_gap": 0.273, "electronic_polarisability_Å3_per_formula_unit": 19.2, "static_permittivity_tensor": null, "electronic_permittivity_tensor": [[10.3, 0, 0], [0, 10.3, 0], [0, 0, 9.98]], "born_charges_e": [{"site": "Sr", "mean": 2.51, "tensor": [[2.47, 0, 0], [0, 2.47, 0], [0, 0, 2.59]]}, {"site": "Ca", "mean": 2.51, "tensor": [[2.46, 0, 0], [0, 2.46, 0], [0, 0, 2.6]]}, {"site": "Mn", "mean": 6.99, "tensor": [[6.93, -1.03, 0], [1.03, 6.93, 0], [0, 0, 7.11]]}, {"site": "O1", "mean": -3.19, "tensor": [[-1.59, 0, 0], [0, -1.62, 0], [0, 0, -6.37]]}, {"site": "O2", "mean": -3.15, "tensor": [[-3.89, 2.14, 0.01], [2.14, -3.89, 0.01], [-0.02, -0.02, -1.67]]}], "infrared_active_frequencies_cm-1": [-68, 188, 191, 198, 225, 250, 256, 301, 411, 432, 437, 514, 529], "permittivity_that_each_adds": null, "other_optical_frequencies_cm-1": [228, 333, 399, 577, 599, 786], "highest_polar_longitudinal_frequency_cm-1": 702}, "ground_state": {"method": "r²SCAN+U", "program": "dft", "energy_above_hull_meV_per_atom": 44, "magnetic_order": "antiferromagnetic"}, "notes_on_the_results": {"notes": ["Perturbation theory here doesn't take r²SCAN with spin, so the electronic permittivity is PBEsol+U's, on the same structure. HSE06 gave no electronic permittivity. The response to a field didn't converge with the k-points of our usual mesh, and no finer one was run. So PBEsol stood in for HSE06, with a U of 3.9 eV on Mn. In our tests PBEsol+U's value was 8 to 34% above HSE06's in seven magnets, and 81% in one with a narrow gap, so it doesn't compare well with another crystal's in HSE06.", "The static permittivity is too unsure to count as a result. A vibration at Γ is imaginary, at 68i cm⁻¹, so in r²SCAN+U the crystal would distort, unless zero-point motion or heat holds it. The ions' response holds only at a minimum. Moving the atoms along the vibration at 68i cm⁻¹ would lower the space group to Cm or C2, or further, depending on how its components are combined. From the electrons and the real vibrations alone, the static permittivity would be 51.4 in the plane of a and b and 59.2 along c, with a mean of 54.0. That leaves out a polar vibration that came out imaginary or at zero, so a real crystal's value may be far higher for a field along that vibration's dipole.", "The lowest optical vibration's kinetic energy is 92% O, and the highest one's 100% O.", "By site, the lowest vibration's kinetic energy is 57% O1 and 34% O2.", "With so narrow a gap the electronic permittivity can be far off.", "For comparison, the crystal was relaxed again and calculated wholly in PBEsol, with a U of 3.9 eV on Mn. Its volume there is 0.7% smaller. Its gap on the k-mesh is then 0.76 eV. That gives a mean electronic permittivity of 10.09 and no firm static one, with the lowest vibration at 90i cm⁻¹. That relaxation, and any run in PBEsol with phonons or Berry phases, count in this record's times, but not in its values.", "A separate calculation in HSE06, on the structure that is given, and free to go on to a finer k-mesh, gave a mean electronic permittivity of 7.11. HSE06 was usually the nearer to measurement in our tests on magnets, so this record's electronic permittivity and indices may be too high by more than its known error says. But with so narrow a gap HSE06's can be far off too.", "The remaining notes are on the crystal's structure and ground state.", "In rougher runs, whose k-points may differ, another magnetic order lies only 1.9 meV per Mn above the one that is given, and has a gap in r²SCAN+U that is about 0.3 eV narrower."]}, "run_times": {"this_property": ["r²SCAN+U finite-difference Γ-point phonons with their ground state (10 atoms, 200 k-points, spin-polarised): 5.5 min on 16 vCPUs (Intel Xeon).", "r²SCAN+U single point with Berry-phase polarisation (10 atoms, 7×7×7 k-mesh, spin-polarised): 32 s on 4 vCPUs (Intel Xeon).", "r²SCAN+U single point with Berry-phase polarisation, 12 runs (10 atoms, 7×7×7 k-mesh, spin-polarised): 13 to 28 s each on 16 vCPUs, summing to 4.4 min.", "HSE06 single point (10 atoms, 75 k-points, spin-polarised): 14 s on 16 vCPUs (Intel Xeon).", "HSE06 DFPT permittivity and Born charges with their ground state (10 atoms, 75 k-points, spin-polarised): 23 min on 16 vCPUs (Intel Xeon).", "PBEsol+U single point, 4 runs (10 atoms, spin-polarised): from 14 s (5×5×5 k-mesh) to 29 s (8×8×8 k-mesh) on 4 vCPUs (Intel Xeon), summing to 92 s.", "PBEsol+U single point with band energies, 2 runs (10 atoms, 7×7×7 k-mesh, bands at 150 k-points, spin-polarised): 27 to 36 s each on 16 vCPUs (Intel Xeon).", "PBEsol+U single point with band energies, 2 runs (10 atoms, 7×7×7 k-mesh, bands at 14 k-points, spin-polarised): 10 to 18 s each on 4 vCPUs.", "PBEsol+U DFPT permittivity and Born charges with their ground state (10 atoms, 7×7×7 k-mesh, further k-points of its own for the field's response, spin-polarised): 62 s on 16 vCPUs (Intel Xeon).", "PBEsol+U relaxation (10 atoms, 200 k-points, spin-polarised, 5 steps): 9 s on 16 vCPUs (Intel Xeon).", "PBEsol+U DFPT Γ-point phonons, permittivity and Born charges with their ground state (10 atoms, 7×7×7 k-mesh, further k-points of its own for the field's response, spin-polarised): 4.5 min on 16 vCPUs (Intel Xeon).", "Together these used 11 vCPU-hours."]}}